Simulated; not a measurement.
{"formula": "Cu2Sb", "space_group": "P4/nmm", "property": "Seebeck coefficient against doping and temperature", "of": {"carriers": "electrons"}, "method": {"name": "Boltzmann equation at a constant relaxation time, on r²SCAN's bands with spin–orbit coupling", "program": "The DFT code and BoltzTraP2 26.3.1", "known_error": "In our tests on six undoped semimetals at 300 K, it had the wrong sign in four, and missed the measured coefficients by 9 to 177 μV/K. In later tests with the DFT code on ScAs and WSi₂, whose bands overlap by over 1 eV, it had the right signs, and missed their small coefficients by up to 7 μV/K. Our only test on a doped crystal whose bands overlap by over 0.1 eV in r²SCAN was Cu₃SbSe₄, which is really a semiconductor, and there it missed measured coefficients by up to 340 μV/K."}, "notes": ["Each mass is that of one parabolic band with as many electrons and the same conductivity or Seebeck coefficient. Those are of the electrons alone, and count the undoped crystal's own among them.", "The values without an axis are for grains of all orientations side by side.", "While one sign of carrier conducts, the coefficient depends on how the relaxation time changes with energy, and not on its length. The second set of values has scattering in proportion to the density of states, which in doped crystals missed measurements by more, nearly always falling short, and sometimes had the wrong sign. Among undoped semimetals it had the measured sign in CoSi, NbP, NbAs, TaAs and ScAs, but on r²SCAN's bands not in Fe₂VAl.", "Doping only moves the Fermi level in the static crystal's bands, which is crude at 10²¹ per cm³. Phonon drag and polarons are left out, and whether the crystal can be so doped or so heated isn't calculated."], "caution": "Some of these results are doubtful; see the notes after them.", "values": {"net_doping_per_cm3": [1e+18, 1e+19, 1e+20, 1e+21], "seebeck_coefficient_microvolt_per_K": {"300 K": [2, 2, 2, 2], "600 K": [3, 3, 3, 4], "900 K": [5, 5, 5, 6]}, "seebeck_coefficient_with_scattering_by_density_of_states_microvolt_per_K": {"300 K": [4, 4, 4, 3], "600 K": [4, 4, 5, 5], "900 K": [5, 5, 5, 6]}, "seebeck_coefficient_by_axis_microvolt_per_K": {"a": {"300 K": [2, 2, 2, 2], "600 K": [3, 3, 3, 4], "900 K": [5, 5, 5, 6]}, "c": {"300 K": [2, 2, 2, 2], "600 K": [3, 3, 3, 4], "900 K": [5, 5, 5, 6]}}, "conductivity_over_relaxation_time_1e18_per_ohm_m_s": {"300 K": [820, 820, 820, 810], "600 K": [820, 820, 820, 810], "900 K": [820, 820, 820, 810]}, "conductivity_over_relaxation_time_by_axis_1e18_per_ohm_m_s": {"a": {"300 K": [920, 920, 920, 910], "600 K": [920, 920, 920, 910], "900 K": [920, 920, 920, 910]}, "c": {"300 K": [610, 610, 610, 600], "600 K": [610, 610, 610, 600], "900 K": [610, 610, 610, 600]}}, "undoped_seebeck_coefficient_microvolt_per_K": {"300 K": 2, "600 K": 3, "900 K": 5}, "undoped_seebeck_coefficient_with_scattering_by_density_of_states_microvolt_per_K": {"300 K": 4, "600 K": 4, "900 K": 5}, "undoped_seebeck_coefficient_by_axis_microvolt_per_K": {"a": {"300 K": 2, "600 K": 3, "900 K": 5}, "c": {"300 K": 2, "600 K": 3, "900 K": 5}}, "undoped_conductivity_over_relaxation_time_1e18_per_ohm_m_s": {"300 K": 820, "600 K": 820, "900 K": 820}, "undoped_conductivity_over_relaxation_time_by_axis_1e18_per_ohm_m_s": {"a": {"300 K": 920, "600 K": 920, "900 K": 920}, "c": {"300 K": 610, "600 K": 610, "900 K": 610}}, "undoped_carriers_of_each_sign_per_cm3": {"300 K": 7.2e+21, "600 K": 7.2e+21, "900 K": 7.2e+21}, "fermi_level_above_the_conduction_band_bottom_eV": {"300 K": [2.35, 2.35, 2.36, 2.41], "600 K": [2.35, 2.35, 2.36, 2.41], "900 K": [2.35, 2.35, 2.36, 2.41]}, "conductivity_mass_in_electron_masses": {"300 K": [0.7, 0.7, 0.7, 0.7], "600 K": [0.7, 0.7, 0.7, 0.7], "900 K": [0.7, 0.7, 0.7, 0.69]}, "seebeck_mass_in_electron_masses": {"300 K": [0.69, 0.69, 0.72, 0.73], "600 K": [0.65, 0.65, 0.66, 0.75], "900 K": [0.66, 0.66, 0.66, 0.74]}, "overlap_of_these_bands_eV": 3.84}, "structure": {"origin_choice": 2, "cell": {"a": 3.999, "c": 6.057}, "sites": [["Cu", "2a", 0.75, 0.25, 0], ["Cu", "2c", 0.25, 0.25, 0.2654], ["Sb", "2c", 0.25, 0.25, 0.7016]], "relaxed_in": "r²SCAN", "starting_structure": "a measured one from the Crystallography Open Database"}, "ground_state": {"method": "r²SCAN", "program": "dft", "energy_above_hull_meV_per_atom": 31, "magnetic_order": "none"}, "notes_on_the_results": {"notes": ["The undoped crystal's own electrons and holes change the coefficient by 10 μV/K or more up to 10²¹ per cm³ at 300 K, up to 10²¹ at 600 K and up to 10²¹ at 900 K, and the second set's often at heavier doping and lower temperature too. Those values, of which some even have their sign reversed, hang on the overlap, and on giving electrons and holes the same relaxation time. r²SCAN can close a real gap.", "The bands have an overlap of 3.84 eV, against an overlap of 3.87 eV without spin–orbit coupling. A narrow gap or an overlap can change much with the method, and these results with it.", "Within 0.3 eV of their bottom, the conduction bands have minima at M (one valley). Valleys with a barrier of under 15 meV between them count as one.", "BoltzTraP2 interpolated the bands from 788 k-points that symmetry leaves distinct, and misses further points in and around the overlap by about 12 meV.", "If the real crystal has a gap, even HSE06 may leave it too narrow or closed, since the structure was relaxed without one, which can move the bonds that set it.", "The undoped values hang on the overlap, and the coefficient above all on the assumption that electrons and holes have the same relaxation time.", "No doping that was calculated gives the coefficient the carriers' own sign, so they have no power factor."]}, "run_times": {"this_property": ["r²SCAN+SOC single point with band energies, 4 runs (6 atoms, 512 k-points): from 12 s (bands at 50 k-points) to 26 s (bands at 252 k-points) on 16 vCPUs (AMD EPYC), summing to 81 s.", "BoltzTraP2, band interpolation and Boltzmann transport (6 atoms, 21 bands, 788 irreducible k-points): 41 s on 4 vCPUs (AMD EPYC).", "BoltzTraP2, band interpolation and search for valleys (6 atoms, 21 bands, 788 irreducible k-points): 26 s on 4 vCPUs (AMD EPYC).", "Together these used 26 vCPU-minutes."]}}